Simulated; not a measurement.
{"formula": "GaAlN2", "space_group": "Pmc2_1", "property": "lattice thermal conductivity", "of": {"temperature_K": 300}, "method": {"name": "the phonons' Boltzmann equation with three-phonon, four-phonon and isotope scattering, and wave-like tunnelling between branches, on forces from r²SCAN", "program": "The DFT code, phono3py 4.13 and FourPhonon 1.3, with our own scripts for the force constants", "known_error": "In our test of r²SCAN near 300 K on 44 crystals that are bonded in three dimensions, it lay typically 13% above single crystals' measured values and 50% above polycrystals', and one in ten was off by a factor of 2."}, "notes": ["The conductivity is the ordered model's. Scattering by disorder is left out, so the disordered alloy's may be several times lower, above all where it mixes unlike masses.", "The conductivity is a mean over directions, for the perfect lattice as it is at 0 K, whether or not that survives to this temperature.", "The force constants were fitted to the forces in 178 randomly displaced supercells, with Born charges found by perturbation theory with r²SCAN.", "The strongest bonds set the cubic forces' share, which says little of a loosely held atom.", "The carriers' medians are weighted by the heat that each mode carries, and that of the free path needn't be the product of the other two. These medians follow whichever modes still carry the heat, so more scattering can raise them.", "Branches are counted from the lowest at each wavevector.", "The phonons' mesh has 1,215 wavevectors, and a listed mode's share of the heat is that of all its equivalent wavevectors together. The modes nearest Γ also stand for the longer waves that the mesh misses, so their shares, and those of the lowest frequencies, depend on the mesh.", "The grains' walls are taken to scatter every phonon.", "Wavevectors q are in the reciprocal axes of the conventional cell.", "The remaining notes are on the crystal's structure and ground state.", "The gap in r²SCAN is typically 20 to 30% too narrow, by our tests."], "structure": {"cell": {"a": 3.145, "b": 5.438, "c": 5.093}, "sites": [["Ga", "2a", 0, 0.1683, 0], ["Al", "2b", 0.5, 0.3342, 0.4995], ["N", "2a", 0, 0.1734, 0.385], ["N", "2b", 0.5, 0.3404, 0.8712]], "relaxed_in": "r²SCAN", "starting_structure": "an ordered model of a disordered alloy, made by putting other elements into a structure from the Materials Project or the Crystallography Open Database and relaxing it with the learned potential PET-OMat"}, "values": {"conductivity_W_per_m_K": 140, "conductivity_by_axis_W_per_m_K": {"a": 160, "b": 120, "c": 120}, "isotopically_pure_conductivity_W_per_m_K": 140, "conductivity_in_100_nm_grains_W_per_m_K": 34, "lattice_thermal_diffusivity_mm2_per_s": 55, "isochoric_heat_capacity_MJ_per_m3_K": 2.48, "heat_carriers": {"median_free_path_nm": 660, "median_speed_km_per_s": 4.7, "median_lifetime_ps": 120, "percent_of_heat_capacity_that_carries_half_the_heat": 0.86}, "frequency_below_which_heat_is_carried_cm-1": {"50%": 95, "90%": 226}, "percent_of_heat_by_frequency_cm-1": {"0 to 50": 13, "50 to 100": 38, "100 to 150": 27, "150 to 200": 9, "200 to 250": 3, "250 to 300": 3, "300 to 350": 3, "over 350": 2}, "percent_of_heat_by_branch": {"1": 32, "2": 28, "3": 26, "4": 3, "5": 2, "6": 1, "7 to 24": 9}, "modes_that_carry_the_most_heat": [{"branch": 3, "at": "q = (0, 1/9, 0)", "equivalent_wavevectors": 2, "frequency_cm-1": 60, "speed_km_per_s": 8.7, "lifetime_ps": 400, "percent_of_heat": 3.1}, {"branch": 3, "at": "q = (1/15, 0, 0)", "equivalent_wavevectors": 2, "frequency_cm-1": 62, "speed_km_per_s": 8.5, "lifetime_ps": 390, "percent_of_heat": 3.0}, {"branch": 3, "at": "q = (0, 1/9, 1/9)", "equivalent_wavevectors": 4, "frequency_cm-1": 85, "speed_km_per_s": 8.3, "lifetime_ps": 190, "percent_of_heat": 2.4}, {"branch": 1, "at": "q = (0, 1/9, 0)", "equivalent_wavevectors": 2, "frequency_cm-1": 34, "speed_km_per_s": 4.9, "lifetime_ps": 940, "percent_of_heat": 2.3}, {"branch": 3, "at": "q = (1/15, 1/9, 1/9)", "equivalent_wavevectors": 8, "frequency_cm-1": 104, "speed_km_per_s": 8.1, "lifetime_ps": 110, "percent_of_heat": 2.3}, {"branch": 3, "at": "q = (1/15, 1/9, 0)", "equivalent_wavevectors": 4, "frequency_cm-1": 86, "speed_km_per_s": 8.4, "lifetime_ps": 170, "percent_of_heat": 2.1}, {"branch": 1, "at": "q = (1/15, 1/9, 1/9)", "equivalent_wavevectors": 8, "frequency_cm-1": 59, "speed_km_per_s": 4.8, "lifetime_ps": 280, "percent_of_heat": 2.1}, {"branch": 1, "at": "q = (0, 0, 1/9)", "equivalent_wavevectors": 2, "frequency_cm-1": 34, "speed_km_per_s": 4.6, "lifetime_ps": 820, "percent_of_heat": 2.0}], "heat_capacity_weighted_anharmonic_linewidth_percent_of_frequency": 0.31, "cubic_forces_at_classical_thermal_displacements_percent_of_harmonic": 13, "four_phonon_percent_of_heat_carrying_phonons_scattering": 2, "tunnelling_percent_of_conductivity": 0}, "ground_state": {"method": "r²SCAN", "program": "dft", "energy_above_hull_meV_per_atom": 3, "magnetic_order": "none"}, "notes_on_the_results": {"notes": ["The conductivity would be 2% higher without four-phonon scattering, and 2% lower in the relaxation-time approximation.", "Our own correction for the longest sound waves, which phono3py's mesh samples poorly, gives 15% of the conductivity.", "A separate calculation of its harmonic spectrum, by frozen waves, found no imaginary mode at its own wavevectors."]}, "run_times": {"this_property": ["Drawing of randomly displaced supercells: 1 s on 4 vCPUs (Intel Xeon).", "r²SCAN single point, 180 runs: from 4 s (24 atoms, 2×2×2 k-mesh) to 15 s (40 atoms, 12 k-points) on 4 vCPUs (AMD EPYC), summing to 25 min.", "r²SCAN single point, 2 runs (40 atoms, 3×3×3 k-mesh): 8 to 9 s each on 16 vCPUs (AMD EPYC).", "r²SCAN DFPT permittivity and Born charges with their ground state (8 atoms, 108 k-points, 108-point k-mesh for the density and further k-points of its own for the field's response): 13 s on 4 vCPUs (AMD EPYC).", "phono3py and FourPhonon, phonon Boltzmann transport with three-phonon scattering and randomly sampled four-phonon processes, after a fit of force constants to given forces (8 atoms, 1,215 three-phonon q-points): 3.3 min on 16 vCPUs (Intel Xeon).", "Together these used 2.6 vCPU-hours."]}}